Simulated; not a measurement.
{"formula": "Ag3CrF7", "space_group": "Cm", "property": "lattice thermal conductivity", "of": {"temperature_K": 600}, "method": {"name": "the phonons' Boltzmann equation with three-phonon, four-phonon and isotope scattering but none by electrons or spins, and wave-like tunnelling between branches, on forces from r²SCAN+U", "program": "The DFT code, phono3py 4.13 and FourPhonon 1.3, with our own scripts for the force constants", "known_error": "In our tests near 300 K, some in PBEsol, crystals that were too anharmonic for this method or had imaginary modes came out at 0.3 to 4 times the measured value."}, "notes": ["The crystal is taken as perfectly ordered, and any mixing of its elements on one kind of site, as in a solid solution, would usually lower the conductivity, and greatly if their masses differ widely.", "An element's sites are numbered in the order in which the structure lists them.", "The supercells' electrons are smeared by 0.2 eV, which weakens any anomaly that comes from the Fermi surface.", "Wavevectors q are in the reciprocal axes of the conventional cell.", "The remaining notes are on the crystal's structure and ground state.", "r²SCAN+U can choose the wrong magnetic order, or give one to a crystal that really has none."], "caution": "Some of these results are doubtful; see the notes after them.", "structure": {"cell": {"a": 7.999, "b": 7.411, "c": 5.927, "beta": 122.21}, "sites": [["Ag", "2a", 0, 0, 0], ["Ag", "4b", 0.0055, 0.2529, 0.5635], ["Cr", "2a", 0.5021, 0, 0.0587], ["F", "2a", 0.3536, 0, 0.2243], ["F", "2a", 0.6246, 0, 0.851], ["F", "2a", 0.993, 0, 0.3921], ["F", "4b", 0.1607, 0.3139, 0.2939], ["F", "4b", 0.343, 0.1926, 0.8268]], "relaxed_in": "r²SCAN+U (U = 1 eV on Cr)", "starting_structure": "a calculated one from the Alexandria database"}, "values": {"conductivity_W_per_m_K": null}, "ground_state": {"method": "r²SCAN+U", "program": "dft", "energy_above_hull_meV_per_atom": 29, "magnetic_order": "ferrimagnetic"}, "notes_on_the_results": {"notes": ["The conductivity isn't settled, since in displacements as large as thermal motion's at 600 K the cubic forces are 33.2% of the harmonic ones, and we trust force constants of the lattice at rest only up to 30%. The fitted force constants give no imaginary phonon.", "Its phonons' widths are on average 40.9% of their frequencies, counting none as over 100%, where we trust this perturbation theory only up to 8%. Without four-phonon scattering, whose calculated rates are unsure once they are so high, the mean width would be 24.7%. The solution itself came to 0.57 W/(m K), as a mean over directions. That and the figures below may be far off, and count as no values. In our tests, crystals that were too anharmonic mostly came out at 0.4 to 0.9 times their measured conductivities, but CuI at 4 times. The force constants were fitted to the forces in 142 randomly displaced supercells, without the long-range forces of Born charges, which need a gap.", "By direction, the solution came to 0.52 W/(m K) along a, 0.65 along b and 0.52 along c, and its principal values are 0.51, 0.56 and 0.65. The lowest lies 27° from c.", "The forces are those of the ferrimagnetic state that was calculated, at 0 K. Heat that the spins carry is left out, and so is their scattering of phonons. That scattering would lower the lattice's part, above all where the spins are disordered. In r²SCAN+U the crystal has no gap, or one of under 0.1 eV. Heat that electrons carry, which is most of a good metal's, is left out, and so is their scattering of phonons. In our test, InAs, InSb and black phosphorus, whose calculated gaps are under 0.1 eV, came within 13% of their measured conductivities. Cu, TiC and θ-TaN came within 15% of the lattice's part in published calculations that have that scattering, but W was 4 times as high. Al was about 2 to 3.5 times as high as published even without it. TiN, HfN, TaC and NbC, which were checked for their high values, were 4 to 9 times as high as published lattice parts.", "The heat capacity is 2.97 MJ/(m³ K). In displacements as large as classical thermal motion's, the cubic forces are 33% of the harmonic ones. The strongest bonds set that figure, which says little of a loosely held atom. Over all the modes, most of which carry little heat, the phonons' widths are on average 40.9% of their frequencies, and would be 24.7% without four-phonon scattering. Four-phonon collisions make 43% of the scattering of those that carry the heat.", "Half of the heat is carried by phonons below 44 cm⁻¹, and nine tenths below 428, in a spectrum that reaches 525 and whose widest gap runs from 333 to 369. Half is carried by free paths of over 0.25 nm, in modes that hold 2.2% of the heat capacity. Half is carried by phonons that are faster than 1.2 km/s, and half by those that live longer than 0.22 ps. These medians follow whichever modes still carry the heat, so more scattering can raise them.", "By frequency, in steps of 50 cm⁻¹ from zero, the shares of the heat are 53, 15, 8, 3, 2, 4, 2, 1, 5 and 3%, with 4% above 500. By branch, counted from the lowest at each wavevector, the first 6 carry 17, 25, 12, 2, 5 and 2%, and the other 27 together 38%.", "These are the 8 modes with the largest shares of the heat on this mesh of 882 wavevectors, each with its number of equivalent wavevectors, its frequency, speed and lifetime, and their joint share: branch 2 at q = (1/7, 0, −1/9), ×2, 13 cm⁻¹, 1.8 km/s, 4.0 ps, 1.9%; branch 1 at q = (0, 1/7, 0), ×2, 9 cm⁻¹, 1.6 km/s, 4.7 ps, 1.8%; branch 1 at q = (1/7, 0, 0), ×2, 11 cm⁻¹, 1.5 km/s, 4.9 ps, 1.8%; branch 3 at q = (1/7, 0, −1/9), ×2, 22 cm⁻¹, 3.0 km/s, 1.2 ps, 1.7%; branch 2 at q = (0, 0, 1/9), ×2, 14 cm⁻¹, 1.8 km/s, 3.1 ps, 1.6%; branch 2 at q = (0, 1/7, 0), ×2, 12 cm⁻¹, 1.9 km/s, 3.0 ps, 1.6%; branch 2 at q = (1/7, 1/7, −1/9), ×4, 16 cm⁻¹, 1.7 km/s, 2.1 ps, 1.6%; branch 1 at q = (1/7, 0, −1/9), ×2, 12 cm⁻¹, 2.1 km/s, 2.2 ps, 1.5%. The modes nearest Γ also stand for the longer waves that the mesh misses, so their shares, and those of the lowest frequencies, depend on the mesh. The four-phonon rates are sampled at random, so the lifetime and share of a mode that is scattered mostly that way can be far off.", "It would be 12% higher without four-phonon scattering, the same with one isotope of each element, and the same by relaxation times, which treat every collision as resisting the flow. Tunnelling between modes gives 87% of it, or 0.50 W/(m K), which is left out of the shares of the heat above. In grains of 100 nm, whose walls scatter every phonon, it is 0.57 W/(m K), or 100% as much. That includes 0.50 W/(m K) of tunnelling, which was calculated again with the walls' scattering added to the modes' widths. Of the heat in those grains, tunnelling aside, half is carried below 45 cm⁻¹ and nine tenths below 429, and the lowest three branches carry 53%. With tunnelling, the conductivity within such a grain is 0.52 W/(m K) along a, 0.65 along b and 0.52 along c. Tunnelling isn't calculated again for the mean values without four-phonon scattering and with one isotope of each element, but is held at 0.50 W/(m K).", "By the fitted force constants, the lowest optical mode at Γ is 49 cm⁻¹, moving the atoms mostly along b, with 78% of its kinetic energy on Ag (54% on Ag1 and 24% on Ag2) and 22% on F (13% on F4); and the lowest mode of the waves that double the cell, at q = (0, 0, 1/2), is 24 cm⁻¹, with 53% of its kinetic energy on F (30% on F4 and 11% on F5) and 45% on Ag (41% on Ag2). Under 40 cm⁻¹ the fit can be off by tens of cm⁻¹, and can hide a weak instability. A mode can be low because its atoms are heavy, so these shares needn't show which atom is held most loosely.", "At 600 K its phonons are strongly damped. Heat then also shifts their frequencies, which is left out, and can change the value by a third or more.", "A separate calculation of its harmonic spectrum, by frozen waves, found no imaginary mode at its own wavevectors.", "The remaining notes are on the crystal's structure and ground state.", "Another structure of this formula, one built by analogy with a form of Ag₂NiCrF₇, in space group Cmmm, lies 29 meV per atom below the crystal.", "The ground state's Fermi level lies about 0.2 eV below a gap of about 1.9 eV, with 1 hole between them for every 11 atoms.", "The crystal comes out as a metal with its U, which suits insulators: a U favours moments, and an order of charges or orbitals that would open a gap can be missed."]}, "run_times": {"this_property": ["Drawing of randomly displaced supercells: 2 s on 4 vCPUs (AMD EPYC).", "r²SCAN+U single point, 146 runs (spin-polarised): from 34 s (33 atoms, 40 k-points) to 3.9 min (33 atoms, 60 k-points) on 16 vCPUs, summing to 3.0 h.", "phono3py and FourPhonon, phonon Boltzmann transport with three-phonon scattering and randomly sampled four-phonon processes, after a fit of force constants to given forces (11 atoms, 882 three-phonon q-points): 6.0 min on 16 vCPUs (AMD EPYC).", "Together these used 49 vCPU-hours."]}}